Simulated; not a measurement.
{"formula": "Tl2BaIrO6", "space_group": "Pmn2_1", "property": "relaxed structure and formation energy", "method": {"name": "r²SCAN", "program": "Our DFT code, and our DFT code for spin–orbit coupling, in r²SCAN's locally collinear form", "known_error": "On oxides and halides in our tests, it missed measured formation enthalpies by 0.07 eV per atom and volumes by 1% on average. Its competing phases and elements may have used any of our builds. Put on one zero, their energies agreed within 0.13 meV per atom in nine of ten, but about one magnetic run in fifty ended in another state."}, "notes": ["A learned potential took the relaxation's first steps, and DFT finished it. No distortion of lower symmetry was looked for, except any that an order of spins or orbitals brings, so the crystal may be unstable against one.", "The values with spin–orbit coupling rest on a further run, with no atom moved and the spins started along c. All the others leave it out. In our tests on six compounds, our DFT code and VASP differed by 0.01 eV per atom on average in the coupling's effect on the formation energy.", "The hull is built from a list of measured and predicted phases of these elements, in the same method. Most of those were relaxed by a learned potential and then loosely by DFT, which in a few left the potential's cell as it was.", "In our tests the cohesive energies of 22 transition metals missed by 0.4 eV per atom on average, and a compound carries its elements' errors in proportion.", "Without spin–orbit coupling, which lowers free atoms of Tl, Pb, Bi and Po, the cohesive energy is too high.", "The states at the Fermi level are averaged over about 0.1 eV.", "A label such as O1 counts that element's sites, in the structure's order.", "Our list of phases has no other structure of this formula, so none was compared.", "Without a U, r²SCAN can turn an insulating oxide or halide with moments into a metal.", "The magnetic orders were compared without spin–orbit coupling, which is strong on Ir, and can change which is lowest.", "r²SCAN can give a metal moments that are too large, or that the real one lacks, and can choose the wrong order."], "caution": "Some of these results are doubtful; see the notes after them.", "structure": {"cell": {"a": 8.209, "b": 5.904, "c": 6.138}, "sites": [["Tl", "4b", 0.2179, 0.2146, 0], ["Ba", "2a", 0, 0.3092, 0.4819], ["Ir", "2a", 0, 0.7266, 0.024], ["O", "2a", 0, 0.011, 0.182], ["O", "2a", 0, 0.4263, 0.8757], ["O", "4b", 0.1674, 0.5929, 0.208], ["O", "4b", 0.1711, 0.8623, 0.8411]], "relaxed_in": "r²SCAN", "before_relaxation": {"source": "a calculated one from the Alexandria database", "space_group": "P2_1/c", "cell": {"a": 5.903, "b": 6.339, "c": 10.271, "beta": 124.8}, "sites": [["Tl", "4e", 0.2155, 0.0159, 0.7171], ["Ba", "2a", 0, 0, 0], ["Ir", "2d", 0.5, 0, 0.5], ["O", "4e", 0.1996, 0.1551, 0.4849], ["O", "4e", 0.2156, 0.7145, 0.8668], ["O", "4e", 0.4367, 0.1373, 0.3095]]}}, "values": {"formation_energy_eV_per_atom": -1.27, "energy_above_hull_meV_per_atom": 60, "cohesive_energy_eV_per_atom": 4.31, "band_gap_eV": 0.0, "states_at_fermi_level_per_eV_per_atom": 0.2, "unenhanced_sommerfeld_coefficient_mJ_per_K2_per_mol_of_atoms": 0.48, "density_g_per_cm3": 9.31, "volume_Å3_per_atom": 14.88, "magnetic_order": "ferromagnetic", "kind_of_order_is_decided_in_this_method": false, "net_moment_μB_per_formula_unit": 1.15, "formation_energy_with_spin_orbit_eV_per_atom": -1.258, "band_gap_with_spin_orbit_eV": 0.0, "states_at_fermi_level_with_spin_orbit_per_eV_per_atom": 0.21, "dimensions_of_bonding": 3, "is_polar": true, "nearest_neighbours_Å": {"Ir–O": 1.94, "Tl–O": 2.31, "Ba–O": 2.51}, "neighbours": {"Tl": "6 O at 2.31 to 2.61 Å", "Ba": "8 O at 2.51 to 3.12 Å [3 more O at 3.71 to 3.78 Å]", "Ir": "6 O at 1.94 to 1.99 Å [IrO₆ octahedron, angles 85 to 96°]", "O1 and O2": "1 Ir at 1.94 to 1.99 Å, 2 Tl at 2.31 to 2.43 Å and 1 Ba at 2.51 to 2.55 Å", "O3": "1 Ir at 1.95 Å, 2 Tl at 2.32 and 2.61 Å and 2 Ba at 2.74 and 3.12 Å", "O4": "1 Ir at 1.97 Å, 2 Tl at 2.33 Å and 1 Ba at 3.01 Å"}, "shortest_distances_of_other_pairs_Å": {"Tl–Ir": 3.39, "Tl–Ba": 3.5, "Tl–Tl": 3.58, "Ba–Ir": 3.74}, "lowest_mixture_of_other_formulas": [{"formula": "Ba2IrO5", "space_group": "Pnma", "share_of_atoms": 0.4, "formation_energy_eV_per_atom": -2.066, "structure_is_from": "Alexandria"}, {"formula": "Tl2O3", "space_group": "Ia-3", "share_of_atoms": 0.271, "formation_energy_eV_per_atom": -0.783, "structure_is_from": "the Materials Project"}, {"formula": "Tl8Ir8O25", "space_group": "R3m", "share_of_atoms": 0.256, "formation_energy_eV_per_atom": -0.93, "structure_is_by_analogy": true}, {"formula": "Tl4O3", "space_group": "P2_1/m", "share_of_atoms": 0.073, "formation_energy_eV_per_atom": -0.727, "structure_is_from": "the Materials Project"}], "energy_above_that_mixture_meV_per_atom": 60}, "notes_on_the_results": {"notes": ["The crystal's relaxation began in space group P2_1/c with 20 atoms in the primitive cell, and didn't keep that symmetry.", "Through its 6 O, Tl shares a face with 1 Ba, edges with 1 Tl, 2 Ba and 2 Ir, and corners with 4 Tl (Tl–O–Tl 119 to 137°), 1 Ba and 2 Ir. Through its 8 O, Ba shares faces with 2 Tl, edges with 4 Tl and 3 Ir, and corners with 2 Tl, 4 Ba and 2 Ir. Through its 6 O, Ir shares edges with 4 Tl and 3 Ba, and corners with 4 Tl and 2 Ba.", "The formation energy is relative to hcp Tl, bcc Ba, fcc Ir and O₂ molecules.", "The magnetic order is undecided, since the lowest states are too close to rank with confidence.", "With the coupling, single spins ended up to 24° from their starting order and axis, so its changes include that.", "With spin–orbit coupling, Ir's spin density can point many ways within each atom, and r²SCAN has no unique form for that. The run with it takes the locally collinear form, which follows the spin's direction at each point. The gap and Ir's spin can depend strongly on that choice, and on the code. The projected form, which is our DFT code's default and takes only the spin along one axis, tends to give narrower gaps, and the multicollinear form wider ones. None is known to be the most accurate. We haven't tested this form's energies or densities of states against another code."]}, "run_times": {"relaxation_and_ground_state": ["The learned potential PET-MAD, first guess at the structure, which DFT may not use (20 atoms): 10 s on 4 vCPUs (AMD EPYC).", "Our DFT code, r²SCAN single point, 2 runs (20 atoms): 23 s (72 k-points, light settings) and 27 s (36 k-points, spin-polarised) on 4 vCPUs (Intel Xeon).", "Our DFT code, r²SCAN single point, 16 runs (spin-polarised): from 10 s (20 atoms, 72 k-points, light settings) to 5.8 min (80 atoms, 96 k-points) on 16 vCPUs, summing to 12 min.", "Our DFT code, r²SCAN relaxation, 9 runs (spin-polarised): from 19 s (20 atoms, 288 k-points, 3 steps) to 9.1 min (40 atoms, 192 k-points, 10 steps) on 16 vCPUs, summing to 29 min.", "Our DFT code, r²SCAN single point with band energies (20 atoms, 294 k-points, bands at 218 k-points, spin-polarised): 1.7 min on 16 vCPUs (Intel Xeon).", "Our DFT code, r²SCAN single point (20 atoms, 64 k-points, with the density of states on a finer mesh, spin-polarised): 70 s on 16 vCPUs (Intel Xeon).", "Our DFT code, r²SCAN+SOC single point (20 atoms, 64 k-points, with the density of states on a finer mesh): 17 min on 16 vCPUs (Intel Xeon).", "Together these used 16 vCPU-hours."]}}